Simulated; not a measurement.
{"formula": "AgMo3O6(PO4)2", "space_group": "P2_1/m", "property": "dielectric response", "method": {"name": "r²SCAN+U (U = 2.7 eV on Mo) finite displacements for the vibrations and the Born charges, by forces and Berry phases, and HSE06 perturbation theory for the electronic permittivity, at 0 K, in its magnetic order", "program": "dft", "known_error": "In our tests of this method on magnetic insulators in which HSE06 gave a value, most of them with a U, the electronic permittivity was typically 5% from the measured one (12 crystals, whose mean errors reached 10%), and the static one typically 7% (15, many measured at room temperature, whose mean errors reached 21%), but no tested crystal had a moment on a 4d or 5d metal."}, "notes": ["Perturbation theory here doesn't take r²SCAN with spin, so the electronic permittivity is HSE06's, on the same structure.", "The indices and the reflectance, at normal incidence, hold well below the gap and above the vibrations, and the polarisability is by Clausius and Mossotti's relation. A single permittivity is a mean over directions, and the single index and the reflectance follow from the mean electronic permittivity. The principal indices are listed lowest first, and the birefringence is their spread.", "Tensors have x along a and y in the plane of a and b, and a Born tensor is that of the atom at its site's listed position, with a row for each direction of the field. An element's sites are numbered in the structure's order.", "The listed frequencies are harmonic, at Γ and transverse, with each degenerate set given once. Stability away from Γ wasn't calculated.", "The remaining notes are on the crystal's structure and ground state.", "The gap in r²SCAN+U may be too narrow, but a U on Mo or W can also open a gap in a crystal that is really a metal.", "r²SCAN+U can choose the wrong magnetic order, or give one to a crystal that really has none.", "A U can give moments to a compound with one d electron that really has none, as it does the metal SrVO₃, and VO₂, whose ions really pair."], "caution": "The crystal's structure or ground state is in some doubt; see the notes after the results.", "structure": {"cell": {"a": 8.147, "b": 6.404, "c": 10.541, "beta": 110.93}, "sites": [["Ag", "2e", -0.016, 0.25, 0.2333], ["Mo", "2e", 0.3292, 0.25, 0.8765], ["Mo", "2e", 0.7485, 0.25, 0.5059], ["Mo", "2e", 0.7647, 0.25, 0.8289], ["P", "2e", 0.3435, 0.25, 0.5607], ["P", "2e", 0.3775, 0.25, 0.1999], ["O", "2e", 0.2747, 0.25, 0.6782], ["O", "2e", 0.4452, 0.25, 0.0814], ["O", "2e", 0.5332, 0.25, 0.3329], ["O", "2e", 0.5443, 0.25, 0.6139], ["O", "2e", 0.5696, 0.25, 0.8836], ["O", "2e", 0.8736, 0.25, 0.7022], ["O", "2e", 0.9026, 0.25, 0.4345], ["O", "2e", 0.9369, 0.25, 0.9756], ["O", "4f", 0.2079, 0.0307, 0.8709], ["O", "4f", 0.2581, 0.06, 0.1906], ["O", "4f", 0.2693, 0.0594, 0.4706]], "relaxed_in": "r²SCAN+U (U = 2.7 eV on Mo)", "starting_structure": "a measured one from the Crystallography Open Database"}, "values": {"static_permittivity": 11.2, "electronic_permittivity": 3.93, "ionic_permittivity": 7.22, "refractive_index": 1.98, "principal_refractive_indices": [1.866, 1.932, 2.141], "birefringence": 0.274, "reflectance_below_the_gap": 0.109, "electronic_polarisability_Å3_per_formula_unit": 30.3, "static_permittivity_tensor": [[9.6, 0, -2.93], [0, 11.8, 0], [-2.93, 0, 12.0]], "electronic_permittivity_tensor": [[3.84, 0, -0.51], [0, 3.73, 0], [-0.51, 0, 4.23]], "born_charges_e": [{"site": "Ag", "mean": 1.49, "tensor": [[1.63, 0, 0.11], [0, 1.38, 0], [0.01, 0, 1.46]]}, {"site": "Mo1", "mean": 5.21, "tensor": [[5.49, 0, -1.22], [0, 3.62, 0], [-1.0, 0, 6.52]]}, {"site": "Mo2", "mean": 4.77, "tensor": [[3.95, 0, -0.69], [0, 5.44, 0], [0.12, 0, 4.91]]}, {"site": "Mo3", "mean": 6.09, "tensor": [[6.49, 0, -0.97], [0, 6.69, 0], [-1.54, 0, 5.11]]}, {"site": "P1", "mean": 4.33, "tensor": [[3.68, 0, 0.25], [0, 5.03, 0], [-0.62, 0, 4.29]]}, {"site": "P2", "mean": 4.8, "tensor": [[3.52, 0, -0.05], [0, 5.43, 0], [-0.48, 0, 5.45]]}, {"site": "O1", "mean": -2.03, "tensor": [[-1.6, 0, 0.83], [0, -0.92, 0], [1.26, 0, -3.56]]}, {"site": "O2", "mean": -2.28, "tensor": [[-1.27, 0, 1.15], [0, -1.23, 0], [0.96, 0, -4.32]]}, {"site": "O3", "mean": -2.11, "tensor": [[-1.34, 0, -0.89], [0, -1.18, 0], [-1.6, 0, -3.81]]}, {"site": "O4", "mean": -1.9, "tensor": [[-2.54, 0, -0.23], [0, -1.23, 0], [-0.16, 0, -1.93]]}, {"site": "O5", "mean": -2.59, "tensor": [[-5.95, 0, 0.81], [0, -0.8, 0], [1.75, 0, -1.03]]}, {"site": "O6", "mean": -1.76, "tensor": [[-1.66, 0, 1.14], [0, -0.83, 0], [1.04, 0, -2.79]]}, {"site": "O7", "mean": -1.4, "tensor": [[-2.2, 0, 0.9], [0, -0.71, 0], [0.88, 0, -1.3]]}, {"site": "O8", "mean": -1.4, "tensor": [[-1.1, 0, -0.76], [0, -0.8, 0], [-0.83, 0, -2.29]]}, {"site": "O9", "mean": -1.25, "tensor": [[-1.0, -0.89, -0.02], [-0.9, -1.8, -0.19], [0.06, 0.28, -0.96]]}, {"site": "O10", "mean": -2.28, "tensor": [[-1.52, -0.39, 0.07], [-0.98, -4.26, -0.26], [0.12, 0.35, -1.06]]}, {"site": "O11", "mean": -2.08, "tensor": [[-1.03, 0, -0.24], [-0.44, -3.88, -0.63], [-0.08, -0.87, -1.33]]}], "infrared_active_frequencies_cm-1": [54, 69, 71, 72, 96, 104, 107, 131, 139, 158, 160, 186, 200, 213, 218, 228, 235, 241, 246, 255, 271, 278, 280, 288, 291, 301, 317, 334, 353, 355, 376, 390, 396, 419, 454, 473, 530, 542, 545, 551, 584, 631, 641, 659, 757, 924, 950, 968, 968, 985, 1003, 1012, 1032, 1062, 1076, 1094, 1160], "permittivity_that_each_adds": [0.49, 0.43, 0.0, 0.65, 0.03, 0.11, 0.01, 0.01, 0.01, 0.04, 0.09, 0.16, 0.12, 0.11, 0.08, 0.82, 0.31, 0.23, 0.18, 0.01, 0.06, 0.07, 0.32, 0.24, 0.07, 0.12, 0.23, 0.09, 0.01, 0.23, 0.02, 0.02, 0.0, 0.27, 0.13, 0.04, 0.01, 0.0, 0.01, 0.0, 0.05, 0.08, 0.2, 0.19, 0.08, 0.06, 0.01, 0.05, 0.16, 0.05, 0.16, 0.2, 0.0, 0.02, 0.03, 0.01, 0.07], "other_optical_frequencies_cm-1": [39, 54, 55, 61, 64, 87, 94, 96, 111, 111, 118, 118, 133, 177, 183, 190, 194, 223, 227, 229, 236, 243, 244, 258, 266, 272, 279, 298, 305, 323, 337, 344, 369, 396, 403, 403, 423, 461, 484, 527, 539, 551, 563, 583, 626, 643, 647, 740, 925, 945, 969, 973, 999, 1005, 1007, 1042, 1062, 1065, 1086, 1131], "highest_polar_longitudinal_frequency_cm-1": 1215}, "ground_state": {"method": "r²SCAN+U", "program": "dft", "energy_above_hull_meV_per_atom": 4, "magnetic_order": "ferromagnetic", "kind_of_order_is_decided_in_this_method": false}, "notes_on_the_results": {"notes": ["Of the 7.22 that the ions add to the mean permittivity, 0.82 comes from the vibration at 228 cm⁻¹ (kinetic energy 68% O and 28% Mo) and 0.65 from that at 72 cm⁻¹ (80% Ag and 11% O). The lowest vibration that adds 0.1 or more is at 54 cm⁻¹ (63% Ag, 21% O and 12% Mo), and adds 0.49. The polar vibrations' mean frequency, weighted by what each adds and taken over inverse squares, is 124 cm⁻¹.", "The lowest optical vibration's kinetic energy is 54% Ag, 30% O and 15% Mo, and the highest one's 69% O and 30% P.", "The structure's symmetry forbids piezoelectricity.", "For comparison, the crystal was relaxed again and calculated wholly in PBEsol, with a U of 4.38 eV on Mo. Its volume there is 0.1% larger. Its gap on the k-mesh is then 1.71 eV. That gives a mean electronic permittivity of 4.58 and a static one of 12.1, with the lowest vibration at 39 cm⁻¹. That relaxation, and any run in PBEsol with phonons or Berry phases, count in this record's times, but not in its values.", "The remaining notes are on the crystal's structure and ground state.", "The magnetic order is undecided, since the lowest states are too close to rank with confidence.", "The gap depends on the order: in r²SCAN+U and on the same k-points, another state, with opposed spins and no net moment, has a gap that is 0.16 eV wider."]}, "run_times": {"this_property": ["r²SCAN+U finite-difference Γ-point phonons with their ground state (40 atoms, 36 k-points, spin-polarised): 33 min on 16 vCPUs (AMD EPYC).", "r²SCAN+U single point with Berry-phase polarisation, 75 runs (40 atoms, 60 k-points, spin-polarised): 27 s to 1.8 min each on 16 vCPUs (AMD EPYC), summing to 83 min.", "HSE06 single point (40 atoms, 12 k-points, spin-polarised): 7.6 min on 16 vCPUs (AMD EPYC).", "HSE06 DFPT permittivity and Born charges with their ground state (40 atoms, 12 k-points, further k-points of its own for the field's response, spin-polarised): 11 min on 32 vCPUs (AMD EPYC).", "PBEsol+U single point, 2 runs (40 atoms, 24 k-points, spin-polarised): 13 to 15 s each on 16 vCPUs (AMD EPYC).", "PBEsol+U search for the lowest filling of the orbitals (40 atoms, 9 k-points, spin-polarised, light settings): 1.8 min on 4 vCPUs (AMD EPYC).", "PBEsol+U relaxation, 2 runs (40 atoms, spin-polarised): 38 s (72 k-points, 2 steps) and 44 s (24 k-points, 11 steps) on 16 vCPUs (AMD EPYC).", "PBEsol+U single point with band energies, 4 runs (40 atoms, 72 k-points, spin-polarised): from 33 s (bands at 8 k-points) to 57 s (bands at 64 k-points) on 16 vCPUs (AMD EPYC), summing to 3.0 min.", "PBEsol+U DFPT Γ-point phonons, permittivity and Born charges with their ground state (40 atoms, 36 k-points, further k-points of its own for the field's response, spin-polarised): 8.2 min on 16 vCPUs (AMD EPYC).", "Together these used 43 vCPU-hours."]}}